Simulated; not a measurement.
{"formula": "MgZn7Se8", "space_group": "F-43m", "property": "a dopant's or impurity's charge states, levels and formation energy", "of": {"defect": "H on Se's site", "site": ["Se", "16e", 0.128, 0.128, 0.128]}, "series": ["Guests on Se's site in MgZn7Se8 (F-43m)", "H on Se's site in different crystals"], "results": {"r²SCAN": {"method": {"name": "r²SCAN supercell at one k-point, searched from several starting structures in PBEsol, corrected for its size, and set against HSE06's band edges, with the energies of the states that are stable or nearly so from a larger supercell of 128 atoms", "program": "VASP 6.6.1 for the supercells and the alignment of the band edges, and our DFT code for the host's permittivities, gap in HSE06 and competing phases, with our own scripts for the search, the relaxations and the size correction", "known_error": "As it's run here, 16 levels of single donors were 0.12 eV from measured ones on average, or 39% of their mean depth. It gave no value for 4 more, which may be the harder ones. The tests of the method as it's run here weren't blind: the calculation, and our rules for which values count, were refined after results on those cases had been seen, though nothing was fitted to them. With earlier builds and no larger supercell, a blind test missed our pass mark on 20 donors, whose depths were 0.15 eV from measured ones on average (75% of the mean depth). Formation energies were checked only for 8 interstitial 3d metals in Si, and were 0.43 eV (16%) from measured ones on average, and mostly too low.", "formation_energies": "They are VASP's, all raised by 0.03 eV, which is our DFT code's difference from it on single points at a charge of +1, each with its own elements. That is because VASP's PAW files here are lighter."}, "values": {"host_band_gap_in_HSE06_eV": 2.5, "stable_charges": [1, -1], "transition_levels": [{"charges": "+1/-1", "above_valence_band_eV": 2.02, "below_conduction_band_eV": 0.48}], "formation_energy_with_fermi_level_at_valence_band_top_eV": {"+1": 0.59, "0": 3.01, "-1": 4.63}, "formation_energy_with_fermi_level_in_mid_gap_eV": 1.84, "growth_for_these_energies": {"favours_the_defect": "most", "chemical_potentials_from_elements_at_0_K_eV": {"H": -0.71, "Se": -1.7}, "in_equilibrium_with": ["the phases into which the crystal would decompose, in its place", "H₂ gas at 1000 K and 1 bar", "elemental Zn", "solid ZnSe from the Materials Project"]}}, "bader_charges": {"method": "Bader's partition of r²SCAN's density in our DFT code, on VASP's structures and spins, in units of e. They are usually much smaller than formal charges.", "by_the_cell's_charge": {"+1": {"guest": -0.61, "atom_that_it_replaces": -1.04, "nearest_neighbours": [{"element": "Mg", "count": 1, "mean_charge": 1.65, "in_the_perfect_crystal": 1.64}, {"element": "Zn", "count": 1, "mean_charge": 0.85, "in_the_perfect_crystal": 0.84}]}, "−1": {"guest": -0.6, "atom_that_it_replaces": -1.04, "nearest_neighbours": [{"element": "Mg", "count": 1, "mean_charge": 1.64, "in_the_perfect_crystal": 1.64}, {"element": "Zn", "count": 1, "mean_charge": 0.82, "in_the_perfect_crystal": 0.84}]}}}, "second_code": {"method": "Our DFT code repeated the stable states in r²SCAN as single points on VASP's structures and spins, with its own PAW files and its own energies of the elements. It then searched each for a lower electronic state, with the spin free and the atoms held. The structures, the band edges, any change in a larger supercell and any hydrogen-like estimate are taken from the first calculation, so those aren't checked.", "levels_above_valence_band": {"(+1/−1)": {"VASP_eV": 2.02, "dft_eV": 2.02, "difference_as_percent_of_the_gap": 0.2}}, "formation_energy_from_the_elements_in_mid_gap": {"VASP_eV": 2.81, "dft_eV": 2.83, "difference_as_percent": 0.9}, "search_by_charge": {"+1": "It found no state more than 0.05 eV lower.", "−1": "It found no state more than 0.05 eV lower."}}}, "HSE06": {"method": {"name": "HSE06 supercell at one k-point, with the atoms relaxed from where r²SCAN left them after a search in PBEsol, and corrected for its size, with r²SCAN's changes of energy in a larger supercell of 128 atoms", "program": "Our DFT code, after the semilocal runs in VASP 6.6.1, with our own scripts for the search, the relaxations and the size correction", "known_error": "As it's run here, 19 levels of single donors were 0.10 eV from measured ones on average, or 32% of their mean depth. It gave no value for 1 more, which may be the harder ones. The tests of the method as it's run here weren't blind: the calculation, and our rules for which values count, were refined after results on those cases had been seen, though nothing was fitted to them. With an earlier build of VASP, no larger supercell and the atoms held, a blind test missed our pass mark on 20 donors, whose depths were 0.13 eV from measured ones on average (59% of the mean depth)."}, "values": {"host_band_gap_eV": 2.5, "stable_charges": [1, -1], "transition_levels": [{"charges": "+1/-1", "above_valence_band_eV": 2.11, "below_conduction_band_eV": 0.39}]}}, "DD-RSH-CAM": {"method": {"name": "DD-RSH-CAM supercell at one k-point, with the atoms relaxed from where r²SCAN left them after a search in PBEsol, and corrected for its size, with r²SCAN's changes of energy in a larger supercell of 128 atoms", "program": "Our DFT code, after the semilocal runs in VASP 6.6.1, with our own scripts for the search, the relaxations and the size correction", "known_error": "As it's run here, 20 levels of single donors were 0.15 eV from measured ones on average, or 50% of their mean depth, and mostly too deep. The tests of the method as it's run here weren't blind: the calculation, and our rules for which values count, were refined after results on those cases had been seen, though nothing was fitted to them. With an earlier build of VASP, no larger supercell and the atoms held, a blind test missed our pass mark on 17 donors, whose depths were 0.19 eV from measured ones on average (79% of the mean depth)."}, "values": {"host_band_gap_eV": 3.2, "stable_charges": [1, -1], "transition_levels": [{"charges": "+1/-1", "above_valence_band_eV": 2.47, "below_conduction_band_eV": 0.73}]}}}, "formation_energy_from_the_elements_in_mid_gap": {"about": "The guest comes from its element at 0 K, and any atom that it replaces returns to its own, so no compound limits their chemical potentials. The Fermi level is in the middle of HSE06's gap, and each method has its own lowest charge there. The elements have r²SCAN's structures and magnetic orders in each method, but for weak moments and moves worth under 0.05 eV, and any change that r²SCAN found in a larger supercell is added in each. Unless it's noted otherwise, the r²SCAN and rev-vdW-DF2 values are VASP's, shifted by our DFT code's difference from it on single points in r²SCAN. The HSE06 value comes from the same code and supercells as its levels, with no dispersion forces. The rev-vdW-DF2 value comes from single points in VASP on r²SCAN's structures and spins, at each charge within 0.5 eV of the lowest in r²SCAN. HSE06's and rev-vdW-DF2's formation energies haven't been checked against measurements.", "r²SCAN": {"program": "VASP, shifted towards our DFT code", "charge": 1, "energy_eV": 2.83}, "HSE06": {"program": "our DFT code", "charge": 1, "energy_eV": 2.71, "by_charge_with_fermi_level_at_valence_band_top_eV": {"+1": 1.46, "−1": 5.67}}, "rev-vdW-DF2": {"program": "VASP, shifted towards our DFT code", "charge": 1, "energy_eV": 2.6}, "agreement": {"on_the_sign": "they agree", "spread_eV": 0.23, "spread_as_percent_of_the_mean_size": 8}}, "explaining_quantities": {"about": "These are for the first supercell, and the charges that came out stable, except those whose energy is only an estimate. Each functional relaxes from the last one's structure, and stops once it's predicted to gain under 8 meV more (16 in r²SCAN, after its first step), so distances may be a few hundredths of an Å off its own minimum, or still the last one's. One k-point can split bonds that should be equal, by as much as 6% for a soft centre in a narrow gap, and so a splitting of that size doesn't show a real distortion. A guest's move off its site may be false too. Orbitals are Kohn–Sham ones at the supercell's one k-point, which misses the band edges, and count from that functional's own valence-band top with no correction for the cell's charge, so they aren't transition levels. The nearest atoms needn't all be bonded.", "host_band_edges_on_r²SCAN's_structure_with_the_mean_potentials_aligned": {"r²SCAN": {"valence_band_top_eV": 0.0, "conduction_band_bottom_eV": 1.95}, "HSE06": {"valence_band_top_eV": -0.34, "conduction_band_bottom_eV": 2.16}}, "host_static_permittivity_in_r²SCAN_principal_values": [9.2, 9.2, 9.2], "r²SCAN": {"moments_and_shares": "within VASP's atomic spheres", "nearest_atoms_of_the_replaced_atom_Å": {"Zn": [2.45, 2.45, 2.45], "Mg": [2.52]}, "by_charge": {"+1": {"nearest_atoms_Å": {"Zn": [1.69], "Mg": [1.97], "Se": [3.43, 3.44]}, "guest_off_its_site_Å": 0.76, "largest_move_of_a_host_atom_Å": 0.59, "the_cell's_moment_μB": 0, "highest_filled_orbital": {"eV": -0.18, "percent_on_the_guest": 0}, "lowest_empty_orbital": {"eV": 2.66, "percent_on_the_guest": 0}}, "-1": {"nearest_atoms_Å": {"Zn": [1.59, 2.95, 3.05], "Mg": [1.9]}, "guest_off_its_site_Å": 1.28, "largest_move_of_a_host_atom_Å": 0.82, "the_cell's_moment_μB": 0, "highest_filled_orbital": {"eV": 0.4, "percent_on_the_guest": 5}, "lowest_empty_orbital": {"eV": 2.87, "percent_on_the_guest": 0}}}}, "HSE06": {"moments_and_shares": "Hirshfeld's and Voronoi's, in our DFT code", "nearest_atoms_of_the_replaced_atom_Å": {"Zn": [2.45, 2.45, 2.45], "Mg": [2.52]}, "by_charge": {"+1": {"nearest_atoms_Å": {"Zn": [1.73, 3.47], "Mg": [1.93], "Se": [3.48]}, "guest_off_its_site_Å": 0.72, "largest_move_of_a_host_atom_Å": 0.57, "the_cell's_moment_μB": 0, "highest_filled_orbital": {"eV": -0.2, "percent_on_the_guest": 0}, "lowest_empty_orbital": {"eV": 3.23, "percent_on_the_guest": 2}}, "-1": {"nearest_atoms_Å": {"Zn": [1.62, 2.97, 3.05], "Mg": [1.89]}, "guest_off_its_site_Å": 1.3, "largest_move_of_a_host_atom_Å": 0.81, "the_cell's_moment_μB": 0, "highest_filled_orbital": {"eV": 0.59, "percent_on_the_guest": 8}, "lowest_empty_orbital": {"eV": 3.44, "percent_on_the_guest": 1}}}}, "DD-RSH-CAM": {"moments_and_shares": "Hirshfeld's and Voronoi's, in our DFT code", "nearest_atoms_of_the_replaced_atom_Å": {"Zn": [2.45, 2.46, 2.46], "Mg": [2.51]}, "by_charge": {"+1": {"nearest_atoms_Å": {"Zn": [1.75, 3.41, 3.41], "Mg": [1.96]}, "guest_off_its_site_Å": 0.68, "largest_move_of_a_host_atom_Å": 0.53, "the_cell's_moment_μB": 0, "highest_filled_orbital": {"eV": -0.2, "percent_on_the_guest": 0}, "lowest_empty_orbital": {"eV": 3.89, "percent_on_the_guest": 4}}, "-1": {"nearest_atoms_Å": {"Zn": [1.63, 2.98, 3.06], "Mg": [1.88]}, "guest_off_its_site_Å": 1.31, "largest_move_of_a_host_atom_Å": 0.78, "the_cell's_moment_μB": 0, "highest_filled_orbital": {"eV": 0.87, "percent_on_the_guest": 9}, "lowest_empty_orbital": {"eV": 4.12, "percent_on_the_guest": 1}}}}}, "structure": {"host": {"relaxed_in": "r²SCAN", "relaxed_by": "our DFT code", "cell": {"a": 11.404}, "sites": [["Mg", "4a", 0, 0, 0], ["Zn", "4b", 0.5, 0.5, 0.5], ["Zn", "24g", 0.0001, 0.25, 0.25], ["Se", "16e", 0.128, 0.128, 0.128], ["Se", "16e", 0.6251, 0.6251, 0.6251]], "starting_structure": "an ordered model of a disordered alloy, made by putting other elements into a structure from the Materials Project or the Crystallography Open Database and relaxing it with the learned potential PET-OMat"}, "defect_in_r²SCAN": {"supercell_vectors_Å": [[0.0, 11.404, 0.0], [-11.404, 0.0, 0.0], [0.0, 0.0, 11.404]], "the_16_nearest_atoms_from_the_guest_by_charge_Å": {"+1": [["Zn", 1.07, -0.73, 1.08], ["Mg", -1.32, -0.67, -1.3], ["Se", 2.68, -2.15, -0.15], ["Se", -0.16, -2.13, 2.7], ["Zn", 1.6, 2.46, -1.91], ["Zn", -1.93, 2.44, 1.61], ["Se", -0.11, -2.14, -2.97], ["Se", 2.53, 0.69, 2.56], ["Se", -2.99, -2.14, -0.08], ["Se", 2.72, 0.67, -3.01], ["Zn", 1.3, -3.59, -1.59], ["Zn", -1.62, -3.58, 1.34], ["Se", -2.91, 0.69, -2.88], ["Se", -3.04, 0.67, 2.75], ["Se", 2.65, 3.54, -0.08], ["Se", -0.12, 3.54, 2.68]], "-1": [["Zn", 1.04, 1.09, -0.48], ["Mg", -1.38, -1.31, 0.06], ["Zn", 0.42, -1.2, 2.66], ["Zn", -1.39, 0.6, 2.65], ["Se", 2.62, -0.26, -1.77], ["Se", -0.33, 2.68, -1.75], ["Se", -0.31, -3.04, -1.6], ["Se", -3.12, -0.23, -1.6], ["Se", 2.38, 2.47, 1.13], ["Zn", 1.1, -1.69, -3.08], ["Zn", -1.77, 1.17, -3.08], ["Se", 2.36, -2.95, 1.26], ["Se", -3.03, 2.43, 1.27], ["Zn", 3.89, -1.7, -0.19], ["Zn", -1.77, 3.97, -0.19], ["Se", -3.09, -3.01, 1.17]]}}}, "notes": {"on all the methods": ["Charges from +1 to −1 were calculated, in a supercell of 64 atoms whose images lie 11.4 Å apart. There, at one mean-value k-point, away from Γ, VASP relaxed 56 defect structures with PBEsol, and then, with r²SCAN, the best at each charge that the defect held. A relaxation stops, often at its first step in the second functional, once it is predicted to gain under 4 meV more in the first or 8 meV in the second (16 after its first step), and that gain is counted. One that runs out of steps may have up to 50 meV left. The size correction (after Kumagai and Oba) uses a static permittivity of 9.2. Of the structures in PBEsol, 20 began from random distortions on the reported site, at charges of +1, 0 and −1, and one of these came to no usable end. Where PBEsol left other forms near the best there, the lowest few were relaxed in r²SCAN too. Last, two in PBEsol began from the best structure of a nearby charge. That stage, with its finds carried to nearby charges, lowered the first supercell's own state by 0.06 eV at 0. Each of two sites of Se had its own search through the charges. The numbers here are for the site Se1, on which the defect costs least in r²SCAN, to within 0.05 eV, at a charge of −1.", "The levels on the other site are only for information, and are from r²SCAN's energies in the first supercell, counted from HSE06's valence-band top. On Se2 it costs 0.19 eV more in mid-gap, and has (+1/−1) at 2.07 eV.", "Only the nearest neighbours are listed, so longer bonds may be left out.", "An element's sites are numbered in the order in which the structure lists them.", "Every value leaves out spin–orbit coupling, which in r²SCAN narrows the host's gap by 0.12 eV (6%).", "The host was relaxed with its symmetry kept. On a coarser k-mesh that both codes took, VASP's gap with the supercell's PAW files differs from our DFT code's in HSE06 by −0.019 eV (−0.7%), and in DD-RSH-CAM by −0.023 eV (−0.7%).", "DD-RSH-CAM's share of exact exchange comes from the electronic permittivity in r²SCAN, and wasn't made self-consistent. Fitted to the screening in the random-phase approximation on r²SCAN's bands, its inverse range is 1.22 Å⁻¹.", "The search can still miss a lower structure. In 91 settled defects of a random sample, twelve further random starting structures at each charge that they held lowered the least energy at some Fermi level by over 0.1 eV in 11, in r²SCAN's first supercell. The median of those falls was 0.4 eV (17% of the gap), and the largest 1.9 eV. Counting unstable charges too, 27 of 424 states fell by over 0.1 eV. This record's values include no such further random structures.", "At a charge of 0, the stage with random starts replaced the search's earlier state, for a gain of under 0.5 eV. That earlier state didn't go on to any larger supercell or hybrid, where it could be the lower. ", "To scale any error here, 0.1 eV is 4% of this crystal's gap in HSE06. The tests and other runs of ours that the methods' notes cite mostly used earlier builds of the programs."], "on r²SCAN": ["Aligned by the mean electrostatic potential, HSE06's valence-band top lies 0.34 eV below r²SCAN's, and its conduction-band bottom 0.20 eV above r²SCAN's, whose gap is 1.95 eV with the supercell's settings. Unless it is said below, a deep level stays put while those edges move, so its depth changes by that edge's shift.", "With r²SCAN, VASP also relaxed the states that are stable or nearly so in a larger supercell, of 128 atoms whose images lie 16.1 Å apart, and corrected them likewise. That changed their energies by +0.04 eV at +1, +0.09 eV at 0 and +0.08 eV at −1. The results include those changes, while the structures and the relaxation that follows a capture are the first cell's. Any other charge takes the change of the nearest one that was repeated. Counting from the valence-band top, the first cell alone gave (+1/−1) at 1.99 eV.", "The level (+1/−1) takes more than one electron at once (negative U), and there the charge 0 lies 0.40 eV higher.", "At a charge of +1, it has 1 Zn at 1.69 Å and 1 Mg at 1.97 Å, where Se had 3 Zn at 2.45 Å and 1 Mg at 2.53 Å (of which 2 Zn are now 3.50 Å away), and lies 0.8 Å off the site. At a charge of −1, it has 1 Zn at 1.59 Å and 1 Mg at 1.90 Å, where Se had 3 Zn at 2.45 Å and 1 Mg at 2.53 Å (of which 2 Zn are now 2.95 to 3.05 Å away), and lies 1.3 Å off the site, and 2 Zn atoms have moved 0.7 to 0.8 Å towards the defect's site.", "These energies put the crystal 8 meV per atom above its competing phases of other formulas, which is within the functional's error, so it is taken as level with them, which narrows the chemical potentials' range or fixes them.", "The atoms then move, by 12.0 amu^½ Å in mass-weighted distance, and give 0.94 eV to phonons, so the emission peaks at 0.68 eV. Of that relaxation, 0.08 eV is the correction for the cell's size, mostly for the ions' polarisation beyond it. The motion and its forces are only those within the cell. By the forces that set off that motion, the phonons' mean energy is 41 meV. That makes the band 0.46 eV wide at half its height in the cold, and 0.57 eV at 300 K. The two states' parabolas cross 0.12 eV up, which is the classical barrier to capture without light. Any error in HSE06's gap passes into these energies. That isn't among the levels above, since the state at a charge of 0 misses being stable by 0.40 eV where it comes nearest. In that state, with one unpaired electron and 37% of the atoms' spin on one Zn, it has 1 Zn at 1.61 Å and 1 Mg at 1.97 Å, where Se had 3 Zn at 2.45 Å and 1 Mg at 2.53 Å (of which 2 Zn are now 2.87 to 3.42 Å away), and lies 0.9 Å off the site. Stiff modes rule the phonons' mean energy, and far softer ones the atoms' motion, so that Huang–Rhys factor can't be trusted. In our tests of an earlier version of this method in GaN, emission peaks were 0.15 to 0.9 eV too low, or 4 to 26% of its gap.", "H₂ is taken as no richer than at 1000 K and 1 bar, and all else is at 0 K.", "HSE06 often makes so wide a gap too narrow, by a few tenths of an eV or, in the widest, by over 2 eV, so levels may lie further from one edge or both than is given, and one just inside the true gap may be missed. The edges' error also passes into the formation energies of charged states, and of those with a shallow or localised carrier.", "The chemical potentials rest on energies at 0 K in r²SCAN, by our DFT code, of the elements, the host and any competing phases, each relaxed within its symmetry and searched for lower magnetic states in small cells. Those phases were picked from lists of known and predicted crystals by earlier calculations and learned potentials' estimates, so one may have been missed. Unmeasured cells that seem to be only the host with a little of the guest weren't counted."], "on HSE06": ["Our DFT code then relaxed the perfect cell and three of the defect's structures in HSE06, on the same lattice. The perfect cell's atoms hardly moved. The valence-band top and the gap of 2.50 eV are HSE06's by our DFT code for the crystal's own cell, whose atoms were relaxed likewise, but on a k-mesh and with its symmetry kept. That hardly changed the gap.", "At each structure's end our DFT code searched for a lower electronic state, with the net spin free. The atoms were held in that search, so it can miss a state that is lower only once they have moved. For the states that count it found none more than 0.03 eV lower.", "With r²SCAN, VASP also relaxed the states that are stable or nearly so in a larger supercell, of 128 atoms whose images lie 16.1 Å apart, and corrected them likewise. That changed their energies by +0.04 eV at +1, +0.09 eV at 0 and +0.08 eV at −1. HSE06 wasn't run in that cell, and its energies at those charges are given the same changes. Any other charge takes the change of the nearest one that was repeated.", "As the Fermi level rises through the gap, the defect's charge goes from +1 to −1. (+1/−1) lies 2.11 eV above the valence-band top and 0.39 eV below the conduction-band bottom. It takes more than one electron at once (negative U), and there the charge 0 lies 0.37 eV higher by a hydrogen-like estimate.", "Counting from the valence-band top, the study from r²SCAN's energies, in the same gap, has (+1/−1) at 2.02 eV.", "At a charge of +1, it has 1 Zn at 1.73 Å and 1 Mg at 1.93 Å, where Se had 3 Zn at 2.45 Å and 1 Mg at 2.53 Å (of which 2 Zn are now 3.48 Å away), and lies 0.7 Å off the site.", "The defect's own relaxation in HSE06 gained 0.01 eV at +1, 0.02 eV at 0 and 0.02 eV at −1.", "HSE06 often makes so wide a gap too narrow, by a few tenths of an eV or, in the widest, by over 2 eV, so levels may lie further from one edge or both than is given, and one just inside the true gap may be missed."], "on DD-RSH-CAM": ["Our DFT code then relaxed the perfect cell and three of the defect's structures in DD-RSH-CAM, on the same lattice. The perfect cell's atoms moved by up to 0.01 Å, which gained 0.02 eV, and the defect's structures were given the same moves beforehand. The valence-band top and the gap of 3.20 eV are DD-RSH-CAM's by our DFT code for the crystal's own cell, whose atoms were relaxed likewise, but on a k-mesh and with its symmetry kept. That hardly changed the gap. DD-RSH-CAM's share of exact exchange falls from 100% at short range to 16% at long range, which is the inverse of the crystal's electronic permittivity, and is half way between at 0.4 Å.", "At each structure's end our DFT code searched for a lower electronic state, with the net spin free. The atoms were held in that search, so it can miss a state that is lower only once they have moved. For the states that count it found none more than 0.03 eV lower.", "With r²SCAN, VASP also relaxed the states that are stable or nearly so in a larger supercell, of 128 atoms whose images lie 16.1 Å apart, and corrected them likewise. That changed their energies by +0.04 eV at +1, +0.09 eV at 0 and +0.08 eV at −1. DD-RSH-CAM wasn't run in that cell, and its energies at those charges are given the same changes. Any other charge takes the change of the nearest one that was repeated.", "As the Fermi level rises through the gap, the defect's charge goes from +1 to −1. (+1/−1) lies 2.47 eV above the valence-band top and 0.73 eV below the conduction-band bottom. It takes more than one electron at once (negative U), and there the charge 0 lies 0.42 eV higher.", "Counting from the valence-band top, the study from r²SCAN's energies, in HSE06's gap of 2.5 eV, has (+1/−1) at 2.02 eV. That puts (+1/−1) 0.48 eV below HSE06's conduction-band bottom.", "At a charge of +1, it has 1 Zn at 1.75 Å and 1 Mg at 1.96 Å, where Se had 3 Zn at 2.46 Å and 1 Mg at 2.52 Å (of which 2 Zn are now 3.41 Å away), and lies 0.7 Å off the site. At a charge of −1, it has 1 Zn at 1.63 Å and 1 Mg at 1.88 Å, where Se had 3 Zn at 2.46 Å and 1 Mg at 2.52 Å (of which 2 Zn are now 2.98 to 3.06 Å away), and lies 1.3 Å off the site, and 2 Zn atoms have moved 0.7 to 0.8 Å towards the defect's site.", "The defect's own relaxation in DD-RSH-CAM gained 0.02 eV at +1, 0.03 eV at 0 and 0.04 eV at −1.", "The following capture's numbers are only for information, and aren't settled, since one of its two states isn't counted as stable. At a charge of −1 the defect can capture a hole from the valence-band top, which frees 2.05 eV. The atoms then move, by 11.2 amu^½ Å in mass-weighted distance, and give 0.92 eV to phonons, so the emission peaks at 1.13 eV. Of that relaxation, 0.08 eV is the correction for the cell's size, mostly for the ions' polarisation beyond it. The motion and its forces are only those within the cell. By the forces that set off that motion, the phonons' mean energy is 46 meV, and so the Huang–Rhys factor is 20. That makes the band 0.49 eV wide at half its height in the cold, and 0.57 eV at 300 K. The two states' parabolas cross 0.35 eV up, which is the classical barrier to capture without light. Any error in DD-RSH-CAM's gap passes into these energies. This capture is at the level (0/−1), 2.05 eV above the valence-band top and 1.15 eV below the conduction-band bottom. That isn't among the levels above, since the state at a charge of 0 misses being stable by 0.42 eV where it comes nearest. In that state, with one unpaired electron and 49% of the atoms' spin on one Zn and one Mg, it has 1 Zn at 1.69 Å and 1 Mg at 1.94 Å, where Se had 3 Zn at 2.46 Å and 1 Mg at 2.52 Å (of which 2 Zn are now 2.86 to 3.31 Å away), and lies 0.8 Å off the site."]}, "run_times": ["HSE06 single point, with a search for lower states, in our DFT code (64 atoms): 770 s on 8 vCPUs (Intel Xeon).", "HSE06 relaxation, with a search for lower states, in our DFT code, 4 runs (64 atoms): 260 to 2,873 s each on 8 vCPUs (AMD EPYC, Intel Xeon).", "HSE06 band edges of the host in our DFT code, 2 runs (16 atoms): 83 to 148 s each on 16 vCPUs (AMD EPYC, Intel Xeon).", "HSE06 relaxation of the host's own cell in our DFT code (16 atoms): 105 s on 8 vCPUs (Intel Xeon).", "DD-RSH-CAM single point, with a search for lower states, in our DFT code, 2 runs (64 atoms): 937 to 1,634 s each on 8 vCPUs (Intel Xeon).", "DD-RSH-CAM relaxation, with a search for lower states, in our DFT code, 5 runs (64 atoms): 797 to 1,933 s each on 8 vCPUs (AMD EPYC, Intel Xeon).", "DD-RSH-CAM band edges of the host in our DFT code, 2 runs (16 atoms): 98 to 236 s each on 16 vCPUs (AMD EPYC).", "DD-RSH-CAM relaxation of the host's own cell in our DFT code (16 atoms): 224 s on 8 vCPUs (Intel Xeon).", "HSE06 single point of a reference in our DFT code, 2 runs (2 to 3 atoms): 5 to 26 s each on 8 vCPUs (AMD EPYC).", "r²SCAN single point, with a search for lower states, in our DFT code, 3 runs (64 atoms): 110 to 229 s each on 8 vCPUs (Intel Xeon).", "r²SCAN single point of a reference in our DFT code, 2 runs (2 to 3 atoms): 4 s each on 8 vCPUs (AMD EPYC)."]}